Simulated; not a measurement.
{"formula": "La5Ni2Cu", "space_group": "I4/mcm", "property": "Bader charges", "method": {"name": "r²SCAN, with Bader's analysis of the density", "program": "our DFT code", "known_error": "In our tests on over 100 crystals, our DFT code's and VASP's mean charges of an element differed by 0.01 e in the median, and by about 0.3 e at most, in perchlorates, where our DFT code's match a calculation with all the electrons."}, "notes": ["A Bader charge is not an oxidation state: in a salt it's usually smaller, and in an alloy it also counts how the atoms share the space.", "Our own script averages the atoms' charges, and gives any maximum of the density on a bond between two like atoms of a non-metal or metalloid to those atoms.", "Electrons between the atoms, as in an electride, count as an atom's unless the density has a maximum there."], "caution": "The crystal's structure or ground state is in some doubt; see the notes after the results.", "structure": {"cell": {"a": 8.028, "c": 13.067}, "sites": [["La", "4c", 0, 0, 0], ["La", "16l", 0.1615, 0.6615, 0.1408], ["Ni", "8h", 0.383, 0.883, 0], ["Cu", "4a", 0, 0, 0.25]], "relaxed_in": "r²SCAN", "starting_structure": "a calculated one from the Alexandria database"}, "values": {"mean_charges_e": {"La": 0.87, "Ni": -1.42, "Cu": -1.53}, "mean_basin_volumes_Å3": {"La": 26.9, "Ni": 23.2, "Cu": 29.5}}, "ground_state": {"method": "r²SCAN", "program": "our DFT code", "energy_above_hull_meV_per_atom": 55, "magnetic_order": "ferromagnetic"}, "notes_on_the_results": {"notes": ["The remaining notes are on the crystal's structure and ground state.", "DFT often gives a metal weak moments that the real one lacks, so this one's may not be real."]}, "run_times": {"this_property": ["Our DFT code, r²SCAN single point with Bader charges (16 atoms, 6×6×6 k-mesh, spin-polarised): 43 s on 16 vCPUs (AMD EPYC)."]}}